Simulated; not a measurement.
{"formula": "K2SrCeSe4", "space_group": "P2/m", "property": "refractive index and optical absorption", "method": {"name": "r²SCAN+rVV10 by independent particles, moved to HSE06's gap, without excitons, local fields, phonons or spin–orbit coupling", "program": "dft", "known_error": "In our tests on 54 crystals with direct gaps over 1.2 eV, it missed the refractive index measured below the gap by 3% on average, while Abbe numbers were about a quarter too high, and absorption near the edge was often only half the measured."}, "notes": ["The onsets share the error of HSE06's gap. In our three tests on gaps that end in an empty f level, HSE06 without spin–orbit coupling lay 0 to 1.1 eV above the measured optical gap.", "Coordinates of k are in the reciprocal axes of the conventional cell.", "The remaining notes are on the crystal's structure and ground state.", "r²SCAN leaves the 4f electron of trivalent Ce at the Fermi level, which can make an insulator a metal. A partly filled 4f shell has several states in r²SCAN, and a calculation can end in one that is up to 0.1 eV per atom above the lowest."], "caution": "Some of these results are doubtful; see the notes after them.", "values": {"refractive_index_at_long_wavelengths": 2.28, "electronic_permittivity": 5.18, "refractive_index_at_589_nm": 2.68, "refractive_index_at_589_nm_by_polarisation": {"at 37° from c": 2.34, "along b": 2.81, "at 19° from a": 2.85}, "birefringence_at_long_wavelengths": 0.218, "birefringence_at_589_nm": 0.502, "abbe_number": null, "onset_of_direct_absorption_at_1_per_μm_eV": 2.09, "onset_above_band_gap_eV": 0.4, "onset_of_direct_absorption_at_10_per_μm_eV": 2.52, "direct_absorption_at_589_nm_per_μm": 1.2, "efficiency_of_an_ideal_solar_cell_0.5_μm_thick_by_direct_absorption_percent": 16.4}, "structure": {"cell": {"a": 7.556, "b": 4.368, "c": 7.915, "beta": 108.34}, "sites": [["K", "1a", 0, 0, 0], ["K", "1e", 0.5, 0.5, 0], ["Sr", "1f", 0, 0.5, 0.5], ["Ce", "1g", 0.5, 0, 0.5], ["Se", "2m", 0.2623, 0, 0.7138], ["Se", "2n", 0.281, 0.5, 0.2903]], "relaxed_in": "r²SCAN+rVV10", "starting_structure": "a calculated one from the Alexandria database"}, "ground_state": {"method": "r²SCAN+rVV10", "program": "dft", "energy_above_hull_meV_per_atom": 13, "magnetic_order": "none"}, "notes_on_the_results": {"notes": ["Every transition is moved up by 1.01 eV, which makes the least direct gap 1.93 eV, as in HSE06. The band gap in HSE06 is 1.69 eV, and without phonons nothing is absorbed between the two.", "The transition across r²SCAN+rVV10's least direct gap, at the zone-boundary point k = (0.5, 0, −0.5), is forbidden or nearly so: its Kane energy 2|p|²/m is under 0.01 eV. The first transition at that point whose mean Kane energy is 1 eV or more lies 2.70 eV higher.", "Some polarisation reaches 1 per μm at 2.05 eV, and at 2.31 eV all of them do, a spread of 0.26 eV. The first polarisation lies along b and the last at 31° from c, 90° apart.", "Up to 9 eV, the mean ε₂, smoothed by 0.1 eV, has peaks of 4.0 at 2.7 eV, 3.1 at 4.2 eV, 4.1 at 5.3 eV and 5.7 at 7.9 eV.", "Light of 589 nm lies above the direct gap, so the index there is the real part of a complex one, which we haven't tested and which can change fast with the wavelength. The mean index rises by 0.4488 from 656 to 486 nm, for an Abbe number of 3.7, which doesn't count, since the crystal absorbs at or near those wavelengths.", "Sunlight (AM1.5G) offers 22.8 mA/cm² above the band gap of 1.69 eV, of which a film 500 nm thick on a mirror, with no reflection at its front, absorbs 13.0 by direct transitions. With only the radiative loss of a perfect absorber with that gap, a film's efficiency would be 16.4%. That is as uncertain as the absorption near the edge.", "The shift exceeds the gap that it corrects, so the strength of the absorption near the edge is uncertain. r²SCAN+rVV10 misplaces the f levels of Ce, so the transitions from or to them are unreliable.", "Spin–orbit coupling, which is left out, narrows the least direct gap by 0.19 eV, and may move the onsets by as much. The absorption at 589 nm could then be much stronger.", "The remaining notes are on the crystal's structure and ground state.", "At its size, the gap in r²SCAN+rVV10 is typically 20 to 40% too narrow, by our tests, and can be under half the real one.", "Its Ce comes out tetravalent, with no moment, which is doubtful in a compound without N, O, F or Cl: in our tests Ce was trivalent in all 30 such compounds that had a gap and a measured structure, though most of their formulas ask for that. So the real crystal, if it exists, may have moments on Ce, and then a narrower gap or none, whatever the method's usual error."]}, "run_times": {"this_property": ["HSE06 single point with band energies (8 atoms, 54 k-points, bands at 7 k-points): 1.9 min on 16 vCPUs (AMD EPYC).", "r²SCAN+rVV10 single point with independent-particle optics (8 atoms, 140 k-points, 70-point k-mesh for the optics, 113 bands, k·p interpolation between the k-points): 1.9 min on 4 vCPUs (Intel Xeon).", "r²SCAN+rVV10 single point with independent-particle optics (8 atoms, 140 k-points, 1 k-point for the optics, 31 empty bands): 89 s on 4 vCPUs (Intel Xeon).", "Together these used 45 vCPU-minutes."]}}